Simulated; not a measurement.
{"formula": "TaNbB", "space_group": "Cmcm", "property": "plasma frequency and Fermi velocity", "method": {"name": "r²SCAN", "program": "The DFT code and BoltzTraP2 26.3.1", "known_error": "In our tests on 28 metals, its plasma frequencies missed the measured ones by 13% in the median and were mostly too high, most of all in the magnets Fe and FeSn, at 1.7 and 2.6 times the measured."}, "notes": ["BoltzTraP2 interpolated the bands from 417 irreducible k-points. The sums over the Fermi surface are at 300 K, without spin–orbit coupling. The plasma frequency is Drude's, unscreened. All electrons are taken to have one mean free path λ, which isn't calculated. Correlations that make electrons heavier are left out."], "values": {"plasma_frequency_eV": 5.49, "rms_fermi_velocity_1e5_m_per_s": 5.62, "resistivity_times_mean_free_path_1e-16_ohm_m2": 9.58, "lowest_plasma_frequency_eV": 4.09, "highest_plasma_frequency_eV": 6.43, "resistivity_times_mean_free_path_along_best_axis_1e-16_ohm_m2": 7.17, "resistivity_times_mean_free_path_along_worst_axis_1e-16_ohm_m2": 15.8}, "structure": {"cell": {"a": 3.302, "b": 15.577, "c": 3.191}, "sites": [["Ta", "4c", 0, 0.1972, 0.25], ["Nb", "4c", 0, 0.4173, 0.25], ["B", "4c", 0, 0.0325, 0.25]], "relaxed_in": "r²SCAN", "starting_structure": "a calculated one from the Open Quantum Materials Database"}, "ground_state": {"method": "r²SCAN", "program": "dft", "energy_above_hull_meV_per_atom": 34, "magnetic_order": "none"}, "notes_on_the_results": {"notes": ["The plasma frequency is 6.43 eV along c, 5.68 along a and 4.09 along b, with a root mean square of 5.49. On their own k-mesh, these sums have 0.50 states per eV and atom at the Fermi level.", "The resistivity times λ is 7.17 × 10⁻¹⁶ Ω m² along c, 9.07 along a and 15.8 along b, with a harmonic mean of 9.58."]}, "run_times": {"this_property": ["r²SCAN single point with band energies, 2 runs (6 atoms, 560 k-points): 11 s (bands at 162 k-points) and 12 s (bands at 320 k-points) on 4 vCPUs (AMD EPYC).", "r²SCAN single point with band energies (6 atoms, 560 k-points, bands at 417 k-points): 6 s on 16 vCPUs (AMD EPYC).", "BoltzTraP2, band interpolation and Boltzmann transport, 2 runs (6 atoms, 6 bands): 7 s (162 irreducible k-points) and 7 s (417 irreducible k-points) on 4 vCPUs (AMD EPYC).", "Together these used 4.1 vCPU-minutes."]}}